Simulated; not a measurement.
{"formula": "MnAu3Ga", "space_group": "Cmcm", "property": "relaxed structure and formation energy", "method": {"name": "r²SCAN", "program": "our DFT code", "known_error": "On magnetic metals in our tests, it missed measured formation enthalpies by 0.08 eV per atom and volumes by 2% on average. Its competing phases and elements may have used any of our builds. Put on one zero, their energies agreed within 0.13 meV per atom in nine of ten, but about one magnetic run in fifty ended in another state."}, "notes": ["A learned potential took the relaxation's first steps, and DFT finished it. No distortion of lower symmetry was looked for, except any that an order of spins or orbitals brings, so the crystal may be unstable against one.", "The values with spin–orbit coupling rest on a further run, with no atom moved and the spins started along c. All the others leave it out. In our tests on six compounds, our DFT code and VASP differed by 0.01 eV per atom on average in the coupling's effect on the formation energy.", "The hull is built from a list of measured and predicted phases of these elements, in the same method. Most of those were relaxed by a learned potential and then loosely by DFT, which in a few left the potential's cell as it was.", "In our tests the cohesive energies of 22 transition metals missed by 0.4 eV per atom on average, and a compound carries its elements' errors in proportion.", "The states at the Fermi level are averaged over about 0.1 eV.", "A label such as Au1 counts that element's sites, in the structure's order.", "The formation energy is relative to antiferromagnetic δ-Mn (lower in r²SCAN than its usual form), fcc Au and α-Ga.", "Our list of phases has no other structure of this formula, so none was compared.", "r²SCAN can give a metal moments that are too large, or that the real one lacks, and can choose the wrong order."], "values": {"formation_energy_eV_per_atom": -0.211, "energy_above_hull_meV_per_atom": 56, "cohesive_energy_eV_per_atom": 3.48, "band_gap_eV": 0.0, "states_at_fermi_level_per_eV_per_atom": 0.23, "unenhanced_sommerfeld_coefficient_mJ_per_K2_per_mol_of_atoms": 0.54, "density_g_per_cm3": 14.23, "volume_Å3_per_atom": 16.7, "magnetic_order": "antiferromagnetic", "kind_of_order_is_decided_in_this_method": true, "net_moment_μB_per_formula_unit": 0.0, "formation_energy_with_spin_orbit_eV_per_atom": -0.224, "band_gap_with_spin_orbit_eV": 0.0, "states_at_fermi_level_with_spin_orbit_per_eV_per_atom": 0.23, "dimensions_of_bonding": 3, "is_polar": false, "nearest_neighbours_Å": {"Au–Ga": 2.74, "Mn–Au": 2.76, "Au–Au": 2.79}, "neighbours": {"Mn": "9 Au at 2.76 to 2.93 Å and 1 Ga at 2.94 Å", "Au1": "3 Ga (2 at 2.74 and 1 at 2.90 Å), 2 Mn at 2.76 Å and 5 Au (1 at 2.79, 2 at 2.88 and 2 at 2.89 Å)", "Au2": "2 Au at 2.79 and 2.81 Å, 4 Mn at 2.81 Å and 4 Ga at 2.84 Å", "Au3": "2 Ga at 2.75 Å, 3 Mn (2 at 2.77 and 1 at 2.93 Å) and 5 Au (1 at 2.81, 2 at 2.87 and 2 at 2.88 Å)", "Ga": "9 Au at 2.74 to 2.90 Å and 1 Mn at 2.94 Å"}, "lowest_mixture_of_other_formulas": [{"formula": "MnAu2", "space_group": "I4/mmm", "share_of_atoms": 0.6, "formation_energy_eV_per_atom": -0.299, "structure_is_from": "the Materials Project"}, {"formula": "AuGa", "space_group": "Pnma", "share_of_atoms": 0.4, "formation_energy_eV_per_atom": -0.219, "structure_is_from": "the Materials Project"}], "energy_above_that_mixture_meV_per_atom": 56}, "structure": {"cell": {"a": 4.826, "b": 14.362, "c": 4.82}, "sites": [["Mn", "4c", 0, 0.1495, 0.25], ["Au", "4c", 0, 0.5557, 0.25], ["Au", "4c", 0, 0.7502, 0.25], ["Au", "4c", 0, 0.9457, 0.25], ["Ga", "4c", 0, 0.354, 0.25]], "relaxed_in": "r²SCAN", "before_relaxation": {"source": "a calculated one from the Alexandria database", "space_group": "Cmcm", "cell": {"a": 4.812, "b": 14.749, "c": 4.803}, "sites": [["Mn", "4c", 0, 0.1476, 0.25], ["Au", "4c", 0, 0.5566, 0.25], ["Au", "4c", 0, 0.7509, 0.25], ["Au", "4c", 0, 0.9455, 0.25], ["Ga", "4c", 0, 0.3503, 0.25]]}}, "run_times": {"relaxation_and_ground_state": ["The learned potential PET-OMat, first guess at the structure, which DFT may not use (10 atoms): 11 s on 4 vCPUs (AMD EPYC).", "Our DFT code, r²SCAN single point, 4 runs (10 atoms, spin-polarised): from 18 s (75 k-points) to 64 s (256 k-points, light settings) on 4 vCPUs (Intel Xeon), summing to 2.7 min.", "Our DFT code, r²SCAN single point, 8 runs (spin-polarised): from 12 s (10 atoms, 540 k-points) to 59 s (20 atoms, 144 k-points, light settings) on 16 vCPUs, summing to 5.2 min.", "Our DFT code, r²SCAN relaxation, 4 runs (spin-polarised): from 19 s (10 atoms, 216 k-points, 5 steps) to 59 s (20 atoms, 270 k-points, 4 steps) on 16 vCPUs (Intel Xeon), summing to 2.7 min.", "Our DFT code, r²SCAN single point with band energies (20 atoms, 270 k-points, bands at 142 k-points, spin-polarised): 58 s on 16 vCPUs (Intel Xeon).", "Our DFT code, r²SCAN single point with density of states (20 atoms, 50 k-points, 400-point k-mesh for the density of states, spin-polarised): 21 s on 16 vCPUs (AMD EPYC).", "Our DFT code, r²SCAN+SOC single point with density of states (20 atoms, 50 k-points, 400-point k-mesh for the density of states): 4.9 min on 16 vCPUs (Intel Xeon).", "Together these used 4.0 vCPU-hours."]}}